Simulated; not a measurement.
{"formula": "FeGe3", "space_group": "P-1", "property": "altermagnetism and spin splitting", "method": {"name": "r²SCAN", "program": "dft", "known_error": "Its classing of a given order agreed with a second analysis for all 137 antiferromagnets in our tests, so it is as sure as the calculated order and structure."}, "notes": ["The remaining notes are on the crystal's structure and ground state.", "r²SCAN puts the magnetic metals Cr, Fe and Co too low in energy beside many of their compounds, so one that has been made can seem unstable, most of all where that element is among its competing phases.", "r²SCAN can give a metal moments that are too large, or that the real one lacks, and can choose the wrong order."], "caution": "The crystal's structure or ground state is in some doubt; see the notes after the results.", "structure": {"cell": {"a": 4.669, "b": 4.696, "c": 6.341, "alpha": 83.57, "beta": 69.07, "gamma": 77.72}, "sites": [["Fe", "2i", 0.0258, 0.1053, 0.1797], ["Ge", "2i", 0.1462, 0.3629, 0.7851], ["Ge", "2i", 0.2779, 0.8314, 0.4294], ["Ge", "2i", 0.4645, 0.7647, 0.9118]], "relaxed_in": "r²SCAN", "starting_structure": "a calculated one from the Alexandria database"}, "values": {"is_altermagnet": false, "largest_spin_moment_within_a_sphere_μB": 1.19}, "ground_state": {"method": "r²SCAN", "program": "dft", "energy_above_hull_meV_per_atom": 277, "magnetic_order": "antiferromagnetic"}, "notes_on_the_results": {"notes": ["In the calculated order, spins are parallel out to 2.69 Å, and opposed in all of the Fe–Fe pairs at 4.01 Å and in all at 4.14 Å. The real crystal's pattern can be another.", "It isn't an altermagnet, since a translation takes one spin's atoms to the other's, which makes the two spins' bands the same at every k-point. None of the orders that were searched is one.", "The remaining notes are on the crystal's structure and ground state.", "Against the structure on which the magnetic orders were first compared, the lowest one's relaxation strains the crystal by up to 1.5%."]}}